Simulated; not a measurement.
{"formula": "LiAgCaCl4", "space_group": "Imma", "property": "refractive index and optical absorption", "method": {"name": "r²SCAN by independent particles, moved to HSE06's gap, without excitons, local fields, phonons or spin–orbit coupling", "program": "dft", "known_error": "In our tests on 54 crystals with direct gaps over 1.2 eV, it missed the refractive index measured below the gap by 3% on average, while Abbe numbers were about a quarter too high, and absorption near the edge was often only half the measured."}, "notes": ["The onsets rest on HSE06's gap, which is too narrow in such halides, and leave out excitons, which lower a real edge and so take back part of that error. In our tests on five, that gap lay from 1.5 eV under the measured edge of absorption to 0.3 above it.", "The remaining notes are on the crystal's structure and ground state.", "r²SCAN puts Cu's and Ag's filled d levels too high, so such a compound's gap is typically 1 to 2 eV too narrow, and can close."], "structure": {"cell": {"a": 7.567, "b": 8.14, "c": 10.963}, "sites": [["Li", "4c", 0.25, 0.25, 0.25], ["Ag", "4e", 0, 0.25, 0.6597], ["Ca", "4a", 0, 0, 0], ["Cl", "8h", 0, 0.0344, 0.2461], ["Cl", "8i", 0.2413, 0.25, 0.0061]], "relaxed_in": "r²SCAN", "starting_structure": "a calculated one from the Alexandria database"}, "values": {"refractive_index_at_long_wavelengths": 1.72, "electronic_permittivity": 2.97, "refractive_index_at_589_nm": 1.75, "refractive_index_at_589_nm_by_polarisation": {"along a": 1.73, "along b": 1.77, "along c": 1.75}, "birefringence_at_long_wavelengths": 0.039, "birefringence_at_589_nm": 0.043, "abbe_number": 41, "onset_of_direct_absorption_at_1_per_μm_eV": 5.05, "onset_above_band_gap_eV": 0.17, "onset_of_direct_absorption_at_10_per_μm_eV": 6.04, "direct_absorption_at_589_nm_per_μm": 0, "efficiency_of_an_ideal_solar_cell_0.5_μm_thick_by_direct_absorption_percent": 0.0}, "ground_state": {"method": "r²SCAN", "program": "dft", "energy_above_hull_meV_per_atom": 18, "magnetic_order": "none"}, "notes_on_the_results": {"notes": ["Every transition is moved up by 1.00 eV, which makes the least direct gap 4.88 eV, as in HSE06. That is also its band gap.", "The transition across r²SCAN's least direct gap, at Γ, is weak: its Kane energy 2|p|²/m is 0.83 eV, as a mean over polarisations (0.00 along a, 0.00 along b and 2.5 along c). The first transition at that point whose mean Kane energy is 1 eV or more lies 0.21 eV higher.", "Some polarisation reaches 1 per μm at 4.90 eV, and at 5.11 eV all of them do, a spread of 0.21 eV. By axis, it is first reached at 5.09 eV along a, 5.11 eV along b and 4.90 eV along c.", "Up to 12 eV, the mean ε₂, smoothed by 0.1 eV, has peaks of 3.7 at 8.8 eV and 4.5 at 10.3 eV."]}, "run_times": {"this_property": ["HSE06 single point with band energies (14 atoms, 16 k-points, bands at 3 k-points): 14 s on 16 vCPUs (Intel Xeon).", "r²SCAN single point with independent-particle optics (14 atoms, 48 k-points, 12-point k-mesh for the optics, 133 bands, k·p interpolation between the k-points): 96 s on 4 vCPUs (Intel Xeon).", "r²SCAN single point with independent-particle optics (14 atoms, 48 k-points, 1 k-point for the optics, 42 empty bands): 19 s on 4 vCPUs (Intel Xeon).", "Together these used 11 vCPU-minutes."]}}